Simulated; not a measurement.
{"material": "amorphous SiO₂/largely crystalline HfO₂ with an oxide layer of 75% La and 25% Nb", "family": "dipole layers between amorphous silica and largely crystalline hafnia", "design": {"dopant": "Nb", "codopant": "La", "share": 75}, "added_cations_1e14_per_cm2": {"La": 5.44, "Nb": 1.81}, "method": "Learned potentials made this structure. NEP89 quenched the two films, and PET-MAD relaxed them, and then, with every mass set to 25 u, melted the middle of the stack at 5000 K, held it at 3200 K for 4.5 ps, cooled it to 1400 K in 9 ps and then to 100 K, and relaxed it. r²SCAN at 500 eV (PAW, Γ point, dipole correction) then relaxed it for up to 12 steps, towards 0.12 eV/Å. Atoms tagged 0 stayed where the potentials put them, and those tagged 2 moved as one body. The undoped stacks' and crystalline oxides' values were calculated beforehand in the DFT code, with the same PAW files. A threshold shift is the vacuum step of a blank, which is the same stack with a layer of HfO₂, less this stack's.", "check_against_measurements": "This method missed its check: for six elements, differences between mean shifts were 0.32 V off, where 0.25 was allowed and predicting no change gives 0.44. That supports a large change's direction, and not its size. The other quantities are unchecked. No measured shift was compared for Nb.", "limits": "There is no silicon channel, gate metal or fixed charge, and the layer was put at the interface by hand. The potentials have no explicit long-range electrostatics. PET-MAD's energies favour large dipoles more than r²SCAN's do, so it probably exaggerates differences between layers. The slab's free faces can set its gap. The melt's height is fixed by an assumed volume for each oxide, which the added thickness mostly repeats.", "note": "This is one small glass. Its step scatters from glass to glass by 0.6 to 1.2 V, depending on the layer, so only the mean of many is a prediction. A state's shares are as the DFT code divides it among the atoms, and another division would give other shares.", "zero_of_the_shifts": "The blank only adds HfO₂ to HfO₂, which should shift nothing, yet its vacuum step lies 0.26 ± 0.05 V from that of the stack with no layer, for an unknown cause. So the zero of these shifts is unsure by about that much, and those from the blank were mostly more negative than the measured ones.", "threshold_shift_of_all_cells_V": {"mean": -0.548, "standard_error": 0.065, "cells": 128, "mean_from_the_stack_with_no_layer": -0.283}, "r2SCAN": {"vacuum_step_hafnia_less_silica_eV": -0.79, "slab_gap_eV": 3.571, "highest_filled_state_shares": {"O": 0.93, "Si": 0.01, "Hf": 0.01, "La": 0.04, "Nb": 0.0}, "lowest_empty_state_shares": {"O": 0.33, "Si": 0.03, "Hf": 0.0, "La": 0.0, "Nb": 0.63}, "threshold_shift_V": -0.887, "largest_force_left_eV_per_angstrom": 0.118, "dopants": {"La": {"effective_coordination_number": 4.69, "oxygen_bond_angstrom": 2.376, "share_of_its_oxygens_on_Si": 0.5, "share_of_its_oxygens_on_Hf": 0.57}, "Nb": {"effective_coordination_number": 3.92, "oxygen_bond_angstrom": 1.876, "share_of_its_oxygens_on_Si": 0.56, "share_of_its_oxygens_on_Hf": 0.33}}, "Si_O_Si_bridges": 39, "oxygens_on_one_Si": 19, "O_O_bonds": 0}, "structure_from_the_learned_potentials": {"cell_angstrom": [10.5, 10.5, 30.0], "elements": "O O O O Si O O Si Si Si O O Si O O O O Si Si O O O O O Si Si O Si O O O O O Si Si Si O Si Si Si Si O O O O O O Si O O O O O O O O O O Si Si Si O O Si O O Si O O O Si O O O Hf O O Hf O O O Hf O O Hf O Hf Hf O O O O Hf Hf Hf O O O Hf Hf O O O O O O O Hf Hf Hf Hf O O Hf Hf O O O O Hf O O Hf Hf O Hf O Hf O O O Hf O O O O O O Hf O O O O O O O O O La La O O O O La Nb La La Nb O La O O O O O", "tags": "0100101111100111011011101001101010000000011100100110101000010000011011102121121212222122211211122112222222111111122211111211211212121212222212111111111111111111111111", "positions_angstrom": [[6.782, 2.084, 7.7], [9.21, 5.523, 10.402], [2.41, 1.189, 8.498], [6.141, 0.869, 5.461], [8.889, 4.628, 15.893], [6.708, 7.78, 6.729], [4.614, 9.138, 10.827], [9.226, 1.238, 12.036], [0.331, 4.862, 9.936], [7.568, 9.607, 13.414], [1.187, 3.5, 9.348], [4.824, 8.987, 5.582], [7.979, 6.825, 7.147], [2.689, 4.311, 15.865], [4.777, 5.986, 10.207], [1.214, 6.165, 10.51], [10.348, 5.186, 8.382], [2.398, 2.489, 9.599], [8.803, 7.075, 10.006], [9.706, 1.882, 8.103], [4.755, 0.746, 12.539], [8.21, 3.095, 16.085], [7.388, 7.107, 10.84], [5.014, 4.557, 7.898], [5.476, 10.448, 11.352], [10.426, 5.354, 6.767], [1.465, 5.712, 6.315], [1.141, 2.866, 12.153], [1.791, 8.916, 9.789], [2.702, 5.34, 8.593], [8.214, 2.43, 12.339], [10.083, 3.88, 6.211], [0.199, 1.619, 12.738], [9.359, 0.531, 8.937], [7.016, 2.098, 6.088], [4.957, 0.007, 6.189], [5.346, 5.989, 5.639], [6.513, 0.741, 8.558], [1.21, 9.049, 8.221], [5.143, 7.518, 6.249], [9.977, 2.309, 6.557], [9.927, 8.029, 10.655], [1.618, 8.19, 12.245], [0.79, 2.492, 15.509], [9.336, 6.486, 6.272], [7.905, 10.429, 8.576], [2.098, 1.96, 11.144], [2.366, 6.455, 7.466], [0.948, 1.643, 6.222], [3.992, 9.795, 14.861], [5.991, 0.869, 10.11], [7.331, 5.355, 7.336], [9.939, 4.907, 17.073], [8.602, 1.874, 5.748], [3.778, 3.379, 9.766], [1.222, 7.476, 8.011], [6.362, 3.542, 5.688], [3.753, 7.246, 7.112], [2.174, 0.802, 6.902], [1.073, 7.784, 10.802], [5.979, 4.816, 6.617], [10.334, 9.829, 8.496], [5.356, 10.391, 7.786], [4.13, 4.898, 9.214], [1.809, 9.721, 6.874], [0.116, 3.935, 11.457], [2.159, 3.116, 14.946], [3.577, 0.885, 6.081], [9.465, 0.891, 10.495], [1.906, 3.573, 13.355], [3.68, 9.179, 16.373], [8.545, 7.534, 8.467], [7.682, 5.538, 22.713], [2.449, 4.017, 19.836], [2.43, 6.657, 23.009], [0.671, 6.696, 18.818], [9.397, 1.736, 20.873], [9.432, 1.405, 23.011], [7.619, 6.875, 18.726], [7.68, 8.064, 22.521], [7.439, 5.425, 16.045], [4.18, 4.073, 24.109], [4.172, 2.816, 22.526], [5.93, 8.029, 24.472], [2.43, 1.408, 23.011], [5.221, 4.532, 17.449], [5.932, 6.655, 23.004], [4.179, 9.322, 24.107], [2.433, 5.223, 24.539], [9.822, 0.023, 17.122], [5.76, 1.723, 16.513], [0.677, 8.063, 22.523], [7.703, 8.283, 20.324], [4.07, 2.899, 20.416], [6.035, 5.563, 19.108], [5.933, 5.221, 24.533], [0.678, 2.814, 22.528], [9.685, 7.723, 16.678], [9.403, 0.314, 19.111], [5.931, 1.406, 23.009], [9.431, 2.778, 24.481], [2.428, 8.03, 24.479], [5.93, 10.47, 24.536], [2.431, 10.472, 24.537], [4.18, 0.291, 22.717], [7.68, 2.813, 22.525], [7.811, 1.58, 18.855], [9.376, 5.675, 18.856], [7.608, 2.866, 20.35], [0.766, 2.948, 20.432], [4.284, 7.998, 20.418], [9.387, 6.869, 20.771], [6.039, 6.765, 20.865], [0.68, 9.319, 24.108], [7.681, 9.318, 24.106], [9.431, 10.468, 24.538], [3.953, 1.812, 18.768], [3.515, 9.642, 19.68], [7.701, 4.333, 18.917], [0.655, 8.962, 16.756], [5.961, 9.242, 20.451], [7.681, 0.289, 22.719], [5.057, 1.161, 14.566], [2.368, 0.535, 18.911], [9.43, 8.027, 24.475], [0.595, 8.008, 20.359], [5.934, 1.673, 20.832], [7.682, 4.072, 24.106], [9.435, 9.412, 20.602], [9.43, 5.221, 24.535], [5.349, 6.962, 12.827], [0.681, 4.07, 24.112], [2.409, 7.21, 20.906], [5.929, 2.781, 24.477], [2.421, 1.568, 20.91], [0.681, 0.287, 22.718], [0.683, 5.536, 22.719], [2.429, 2.78, 24.483], [9.432, 6.654, 23.006], [4.172, 8.066, 22.523], [0.62, 1.651, 18.912], [4.18, 5.54, 22.718], [0.724, 9.824, 14.956], [2.585, 7.938, 16.476], [4.343, 6.693, 18.85], [7.85, 9.45, 18.59], [2.735, 10.355, 17.069], [5.148, 8.976, 17.033], [5.804, 0.248, 18.664], [2.578, 5.586, 17.682], [0.864, 9.462, 18.912], [5.738, 3.271, 14.488], [7.845, 8.214, 14.094], [9.409, 4.753, 14.374], [7.495, 7.975, 16.4], [5.541, 7.465, 11.211], [8.341, 4.688, 12.508], [2.16, 10.072, 13.263], [6.266, 3.519, 16.222], [5.67, 4.118, 20.403], [9.588, 1.206, 15.247], [8.94, 10.4, 12.925], [6.696, 9.519, 12.0], [3.223, 1.881, 14.717], [6.897, 0.155, 14.468], [9.904, 4.296, 20.151]]}, "structure_after_r2SCAN": {"cell_angstrom": [10.5, 10.5, 30.0], "elements": "O O O O Si O O Si Si Si O O Si O O O O Si Si O O O O O Si Si O Si O O O O O Si Si Si O Si Si Si Si O O O O O O Si O O O O O O O O O O Si Si Si O O Si O O Si O O O Si O O O Hf O O Hf O O O Hf O O Hf O Hf Hf O O O O Hf Hf Hf O O O Hf Hf O O O O O O O Hf Hf Hf Hf O O Hf Hf O O O O Hf O O Hf Hf O Hf O Hf O O O Hf O O O O O O Hf O O O O O O O O O La La O O O O La Nb La La Nb O La O O O O O", "tags": "0100101111100111011011101001101010000000011100100110101000010000011011102121121212222122211211122112222222111111122211111211211212121212222212111111111111111111111111", "positions_angstrom": [[6.782, 2.084, 7.7], [9.224, 5.5, 10.395], [2.41, 1.189, 8.498], [6.141, 0.869, 5.461], [9.005, 4.439, 15.813], [6.708, 7.78, 6.729], [4.594, 9.135, 10.818], [9.249, 1.215, 12.023], [0.336, 4.849, 9.934], [7.615, 9.54, 13.342], [1.19, 3.495, 9.32], [4.824, 8.987, 5.582], [7.979, 6.825, 7.147], [2.835, 4.169, 15.759], [4.786, 5.983, 10.196], [1.23, 6.148, 10.496], [10.348, 5.186, 8.382], [2.399, 2.489, 9.585], [8.805, 7.052, 10.01], [9.706, 1.882, 8.103], [4.798, 0.722, 12.51], [8.315, 2.917, 15.943], [7.392, 7.07, 10.837], [5.014, 4.557, 7.898], [5.493, 10.416, 11.322], [10.426, 5.354, 6.767], [1.465, 5.712, 6.315], [1.156, 2.836, 12.132], [1.795, 8.914, 9.781], [2.702, 5.34, 8.593], [8.23, 2.396, 12.314], [10.083, 3.88, 6.211], [0.215, 1.598, 12.721], [9.359, 0.531, 8.937], [7.016, 2.098, 6.088], [4.957, 0.007, 6.189], [5.346, 5.989, 5.639], [6.513, 0.741, 8.558], [1.21, 9.049, 8.221], [5.143, 7.518, 6.249], [9.977, 2.309, 6.557], [9.938, 8.007, 10.644], [1.648, 8.154, 12.22], [0.855, 2.426, 15.471], [9.336, 6.486, 6.272], [7.905, 10.429, 8.576], [2.099, 1.931, 11.11], [2.366, 6.455, 7.466], [0.948, 1.643, 6.222], [4.119, 9.656, 14.75], [6.002, 0.871, 10.103], [7.331, 5.355, 7.336], [10.011, 4.671, 17.038], [8.602, 1.874, 5.748], [3.778, 3.377, 9.76], [1.222, 7.476, 8.011], [6.362, 3.542, 5.688], [3.753, 7.246, 7.112], [2.174, 0.802, 6.902], [1.082, 7.763, 10.791], [5.979, 4.816, 6.617], [10.334, 9.829, 8.496], [5.356, 10.391, 7.786], [4.13, 4.898, 9.214], [1.809, 9.721, 6.874], [0.146, 3.917, 11.442], [2.235, 2.987, 14.876], [3.577, 0.885, 6.081], [9.501, 0.898, 10.481], [1.982, 3.497, 13.309], [3.841, 8.981, 16.235], [8.545, 7.534, 8.467], [7.806, 5.195, 22.619], [2.51, 3.705, 19.814], [2.554, 6.314, 22.916], [0.739, 6.312, 18.779], [9.533, 1.325, 20.791], [9.556, 1.062, 22.917], [7.775, 6.55, 18.653], [7.804, 7.721, 22.427], [7.556, 5.246, 15.968], [4.304, 3.73, 24.016], [4.296, 2.474, 22.433], [6.055, 7.686, 24.379], [2.554, 1.065, 22.917], [5.28, 4.352, 17.35], [6.056, 6.312, 22.911], [4.304, 8.979, 24.014], [2.557, 4.88, 24.446], [9.908, -0.268, 17.011], [5.868, 1.575, 16.47], [0.801, 7.72, 22.43], [7.827, 7.958, 20.252], [4.176, 2.61, 20.341], [6.133, 5.285, 19.017], [6.058, 4.878, 24.439], [0.802, 2.471, 22.435], [9.94, 7.487, 16.424], [9.548, -0.027, 19.033], [6.056, 1.063, 22.916], [9.555, 2.435, 24.387], [2.552, 7.687, 24.385], [6.054, 10.127, 24.442], [2.556, 10.129, 24.443], [4.304, -0.052, 22.624], [7.804, 2.47, 22.432], [7.981, 1.273, 18.761], [9.445, 5.292, 18.868], [7.772, 2.557, 20.241], [0.863, 2.616, 20.352], [4.407, 7.72, 20.338], [9.504, 6.509, 20.705], [6.161, 6.458, 20.772], [0.804, 8.976, 24.014], [7.805, 8.975, 24.012], [9.556, 10.125, 24.444], [4.071, 1.534, 18.694], [3.665, 9.357, 19.578], [7.742, 3.995, 18.744], [0.828, 8.788, 16.572], [6.104, 8.936, 20.374], [7.805, -0.054, 22.625], [5.13, 1.071, 14.555], [2.501, 0.242, 18.832], [9.554, 7.684, 24.382], [0.72, 7.668, 20.254], [6.065, 1.376, 20.734], [7.806, 3.729, 24.012], [9.578, 9.05, 20.511], [9.554, 4.878, 24.441], [5.313, 6.973, 12.822], [0.805, 3.727, 24.019], [2.538, 6.907, 20.803], [6.054, 2.438, 24.384], [2.516, 1.24, 20.814], [0.805, -0.056, 22.624], [0.807, 5.193, 22.626], [2.554, 2.438, 24.389], [9.557, 6.312, 22.912], [4.296, 7.723, 22.43], [0.74, 1.345, 18.811], [4.304, 5.197, 22.624], [0.88, 9.754, 14.836], [2.752, 7.731, 16.322], [4.471, 6.46, 18.751], [7.987, 9.128, 18.51], [2.891, 10.126, 16.977], [5.305, 8.774, 16.897], [5.938, -0.018, 18.61], [2.686, 5.438, 17.551], [1.002, 9.139, 18.794], [5.772, 3.144, 14.451], [7.905, 8.146, 14.014], [9.538, 4.63, 14.309], [7.725, 7.778, 16.344], [5.549, 7.462, 11.209], [8.358, 4.659, 12.503], [2.325, 10.045, 13.14], [6.371, 3.372, 16.161], [5.754, 3.834, 20.289], [9.715, 1.045, 15.206], [8.98, 10.343, 12.855], [6.716, 9.462, 11.936], [3.246, 1.715, 14.638], [6.957, 0.094, 14.381], [9.806, 3.829, 20.163]]}, "run_times": ["melt and quench of 2 cells with the learned potential PET-MAD, 64 runs (166 atoms): 2,450 to 6,468 s each on 4 vCPUs (AMD EPYC, Intel Xeon).", "r²SCAN relaxation, 128 runs (166 atoms): 124 to 1,191 s each on 16 vCPUs (AMD EPYC, Intel Xeon).", "HSE06 single point, 4 runs (166 atoms): 526 to 824 s each on 16 vCPUs (AMD EPYC, Intel Xeon)."]}